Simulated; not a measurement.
{"formula": "Na8CeO6", "space_group": "R-3", "property": "spin–orbit splittings at the band edges", "method": {"name": "r²SCAN with spin–orbit coupling", "program": "dft", "known_error": "In our tests on 11 semiconductors with no atom heavier than tellurium, r²SCAN's split-off energies were typically 5% under the measured ones (in Carrier and Wei, arXiv:cond-mat/0403409), while its gaps are usually too narrow, and its spin splittings have had only one test against measurement (Sakano et al., arXiv:1205.3005)."}, "notes": ["The bands, and so the gap, were made self-consistent with spin–orbit coupling, with no atom moved.", "The crystal has an inversion, which with time reversal keeps every level twofold, so no band's spins are split.", "Coordinates of k are in the reciprocal axes of the conventional cell.", "The remaining notes are on the crystal's structure and ground state.", "The gap in r²SCAN is typically 20 to 30% too narrow, by our tests."], "structure": {"cell": {"a": 6.374, "c": 17.459}, "sites": [["Na", "6c", 0, 0, 0.3417], ["Na", "18f", 0.0204, 0.3802, 0.8817], ["Ce", "3a", 0, 0, 0], ["O", "18f", 0.0131, 0.303, 0.0763]], "relaxed_in": "r²SCAN", "starting_structure": "a guess, made by putting other elements into another crystal's structure, and relaxing or resizing it with learned potentials"}, "values": {"r²SCAN_gap_without_the_coupling_eV": 2.71, "r²SCAN_gap_with_the_coupling_eV": 2.62, "valence_top_at": "near k = (0.54, −0.17, 0.33)", "conduction_bottom_at": "near k = (0.54, −0.17, 0.33)", "valence_spin_splitting_meV": 0, "valence_spin_splitting_coefficient_α_eV_Å": 0, "conduction_spin_splitting_meV": 0, "conduction_spin_splitting_coefficient_α_eV_Å": 0}, "ground_state": {"method": "r²SCAN", "program": "dft", "energy_above_hull_meV_per_atom": 6, "magnetic_order": "none"}, "notes_on_the_results": {"notes": ["Without the coupling, neither edge is a threefold level that lies clear of the other bands, so no split-off energy is given."]}, "run_times": {"this_property": ["r²SCAN+SOC single point with band energies (15 atoms, 4×4×4 k-mesh, with a search for the band edges over many further k-points): 19 s on 16 vCPUs (Intel Xeon)."]}}